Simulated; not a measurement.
{"formula": "Cm2O2(SO4)", "space_group": "C2/c", "property": "relaxed structure and formation energy", "method": {"name": "r²SCAN", "program": "dft", "known_error": "On compounds of Pa to Cm in our tests, with or without rVV10, it missed over 50 measured formation enthalpies by 0.07 to 0.08 eV per atom and 147 volumes by 2.2% on average."}, "notes": ["DFT took every step of the relaxation. No distortion of lower symmetry was looked for, except any that an order of spins or orbitals brings, so the crystal may be unstable against one.", "The values with spin–orbit coupling rest on a further run, with no atom moved and the spins started along c. All the others leave it out. With Pa to Cm we haven't tested the coupling's effect on the formation energy against measurement, and it can differ much between functionals and between programs.", "The hull is built from a list of measured and predicted phases of these elements, in the same method. Most of those were relaxed by a learned potential and then loosely by DFT, which in a few left the potential's cell as it was.", "In our tests the cohesive energies of Th to Cm missed by up to 1 eV per atom.", "The density takes Cm's mass number as 247.", "A label such as O1 counts that element's sites, in the structure's order.", "Rough estimates, from structures that learned potentials relaxed, put some other structures of this formula higher, and DFT didn't calculate them.", "Nearly all the compounds of Cm from which the hull is built are copies of like elements' compounds, so a missing competing phase is likelier than usual.", "Curium has no stable isotope, so this crystal is radioactive.", "The gap in r²SCAN is typically 20 to 30% too narrow, by our tests.", "With spin–orbit coupling a gap in r²SCAN is usually too narrow, so it needn't be nearer the real one than the gap without.", "r²SCAN can choose the wrong magnetic order, or give one to a crystal that really has none."], "values": {"formation_energy_eV_per_atom": -2.807, "energy_above_hull_meV_per_atom": 0, "cohesive_energy_eV_per_atom": 5.87, "band_gap_eV": 4.0, "gap_is_direct": false, "least_direct_gap_eV": 4.15, "density_g_per_cm3": 8.99, "volume_Å3_per_atom": 12.77, "magnetic_order": "antiferromagnetic", "kind_of_order_is_decided_in_this_method": true, "net_moment_μB_per_formula_unit": 0.0, "formation_energy_with_spin_orbit_eV_per_atom": -2.788, "band_gap_with_spin_orbit_eV": 3.39, "dimensions_of_bonding": 3, "is_polar": false, "nearest_neighbours_Å": {"S–O": 1.47, "Cm–O": 2.32}, "neighbours": {"Cm": "8 O at 2.32 to 2.76 Å [1 more O at 3.25 Å]", "S": "4 O (2 at 1.47 and 2 at 1.49 Å)", "O1": "1 S at 1.49 Å and 2 Cm at 2.59 and 2.60 Å", "O2": "1 S at 1.47 Å and 2 Cm at 2.73 and 2.76 Å", "O3": "4 Cm (1 at 2.32, 2 at 2.34 and 1 at 2.38 Å)"}, "shortest_distances_of_other_pairs_Å": {"Cm–Cm": 3.62}, "lowest_mixture_of_other_formulas": [{"formula": "Cm2(SO4)3", "space_group": "C2/c", "share_of_atoms": 0.63, "formation_energy_eV_per_atom": -2.234, "structure_is_by_analogy": true}, {"formula": "Cm2O3", "space_group": "Ia-3", "share_of_atoms": 0.37, "formation_energy_eV_per_atom": -3.499, "structure_is_by_analogy": true}], "energy_above_that_mixture_meV_per_atom": -104}, "structure": {"cell": {"a": 13.965, "b": 4.213, "c": 8.183, "beta": 107.29}, "sites": [["Cm", "8f", 0.1684, 0.007, 0.0839], ["S", "4e", 0, 0.4434, 0.25], ["O", "8f", 0.0011, 0.2357, 0.3976], ["O", "8f", 0.0914, 0.3606, 0.7946], ["O", "8f", 0.2464, 0.485, 0.6231]], "relaxed_in": "r²SCAN", "before_relaxation": {"source": "a guess, made by putting other elements into another crystal's structure, with its cell estimated from like compounds, by learned potentials and a fit to DFT's volumes", "space_group": "C2/c", "cell": {"a": 14.03, "b": 4.176, "c": 8.162, "beta": 107.05}, "sites": [["Cm", "8f", 0.1691, 0.0073, 0.0842], ["S", "4e", 0, 0.4416, 0.25], ["O", "8f", 0.0006, 0.2318, 0.3983], ["O", "8f", 0.0914, 0.3613, 0.795], ["O", "8f", 0.2469, 0.4858, 0.6235]]}}, "notes_on_the_results": {"notes": ["Through its 8 O, Cm shares edges with 7 Cm, and corners with 2 Cm and 4 S. Through its 4 O, S shares corners with 8 Cm.", "The formation energy is relative to antiferromagnetic distorted double hcp Cm, orthorhombic S₈ and O₂ molecules.", "The relaxed crystal is itself among the listed phases, one built by analogy with a form of La₂SO₆.", "The band gap is indirect, from the zone-boundary point k = (0.5, 0.5, 0) to Γ. The least direct gap lies at the zone-boundary point k = (0.5, 0.5, 0). Here k is in the reciprocal axes of the conventional cell."]}, "run_times": {"relaxation_and_ground_state": ["r²SCAN single point, 6 runs (18 atoms, 36 k-points, spin-polarised): from 50 s to 79 s (both of those: light settings) on 4 vCPUs (Intel Xeon), summing to 6.2 min.", "r²SCAN single point, 8 runs (spin-polarised): from 16 s (36 atoms, 18 k-points, light settings) to 78 s (18 atoms, 200 k-points) on 16 vCPUs, summing to 3.6 min.", "r²SCAN relaxation, 2 runs (18 atoms, 36 k-points, spin-polarised): 68 s (5 steps) and 83 s (7 steps) on 16 vCPUs (Intel Xeon).", "r²SCAN single point with band energies, 2 runs (18 atoms, 200 k-points, spin-polarised): 90 s (bands at 36 k-points) and 2.8 min (bands at 99 k-points) on 16 vCPUs (Intel Xeon).", "r²SCAN single point with band energies (18 atoms, 36 k-points, bands at 12 k-points, spin-polarised): 90 s on 4 vCPUs (Intel Xeon).", "r²SCAN+SOC single point with band energies, 2 runs (18 atoms, 36 k-points): 69 s (bands at 12 k-points) and 8.4 min (with a search for the band edges over many further k-points) on 16 vCPUs (AMD EPYC).", "Together these used 5.8 vCPU-hours."]}}